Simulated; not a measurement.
{"step": "BH* → B* + H*", "covered_by": "Cl*, 10 in the cell, or 8.9 a nm²", "face": "Mo(110)", "about": "Part of a network of reactions for the thermal atomic layer deposition of Mo on itself. The slab was cut from the crystal at rev-vdW-DF2's lattice (a = 3.149 Å), and is 6.7 Å thick, with its lowest 50% of atoms held. In rev-vdW-DF2's tests of this slab with Cl, CO and an adatom, a finer k-mesh than the energies' moved an energy of adsorption by up to 0.03 eV (1.5%), a wider cell (where the site was the same) by 0.02 eV (0.8%), and more held layers by 0.02 eV (0.9%), where the percentages are of those energies' mean size. ", "method": "Plane-wave PAW DFT in our DFT code. rev-vdW-DF2 made the structures and vibrations, from starts that learned potentials proposed, and r²SCAN+rVV10, optB88-vdW and RPBE are single points on those structures. optB88-vdW is close kin to rev-vdW-DF2, so their agreement shows little. RPBE has no dispersion, so it binds large fragments too weakly, to the slab and to each other. A star marks what is adsorbed. Energies are electronic, with no zero-point energy unless they say so. PET-MAD ran with D3 dispersion. The slab is Mo64, with its lowest 32 atoms held, in a cell of 1.12 nm² by 22.5 Å, with a dipole correction. Its k-mesh is 2×2 shifted for structures and 3×3 for energies, which are extrapolated from a Gaussian smearing of 0.2 eV. Each energy had a search for lower electronic states. rev-vdW-DF2's also tested for a magnet, and the other methods have spin only where it found one. In a bond or a structure the slab's atoms are marked (s) and the layer's (l), and z is from the slab's highest atom under the layer alone. Atoms count as bonded within 1.22 times the sum of their covalent radii plus 0.1 Å, and hollows of different stacking aren't told apart. Wavenumbers are with the slab held still, so by the reduced mass the stretch of a bond to one of its atoms is too low, by up to about half where that atom is much the lighter. The layer is held still too, so the stretch of a heavy atom's bond to one of its light atoms can be several times too low. The layer's copies are spectators, and whatever the equation names is added to them. Every structure has that same count, which stay whole on the slab but are arranged anew, and its energy is taken against the layer alone, as its own search arranged it, which needn't be the lowest way. What is added can squeeze the spectators into the rest of a small cell, which can cost more than on a wide face at this coverage. Only a metal atom that is added, bare or in a complex, may bond to spectators, and not if one of its ligands is their like. Any other bond to one counts as another species, and so as another step. Whether such a layer would form, or last at a process's temperature, isn't tested here. Each reactant and product is at its lowest found, in a cell of its own with the whole layer.", "the_layer_alone_in_rev-vdW-DF2": {"copies_by_their_bonds": {"Cl to 3 Mo": 10}}, "search": "The learned potential PET-MAD began 18 scans and 40 guesses with the bonds half made, tried tops in 64 further arrangements of the spectators, and refined the lowest. DFT tried 3 of its lowest paths, and a lower one may exist. Moves between sites, of the spectators too, are taken to be faster than the step.", "known_errors": ["Against 15 barriers of small molecules on Ru, Rh, Ir and NiAl, derived from measurements (three are those of functionals that match molecular beams, one of them RPBE), the mean absolute error was 0.41 eV (46% of the mean size) in rev-vdW-DF2, 0.50 (55%) in r²SCAN+rVV10, 0.35 (39%) in optB88-vdW and 0.16 (18%) in RPBE. On average rev-vdW-DF2 put the 7 from the gas 0.56 eV (77%) too low, the 5 splittings on the surface 0.29 eV (31%) too low and the 3 recombinations 0.28 eV (22%) too high. In rev-vdW-DF2, 29 differences between them of over 0.2 eV (0.87 on average) were 58% off, and 86% had the right sign. So rev-vdW-DF2 missed our pass mark (0.2 eV and 25%, with differences under 50% off and 85% right in sign). RPBE met it. Trends between faces are barely tested. No measured case had a halogen, a precursor or a large ligand, or was on Mo or a silicide.", "That check is of clean faces. Among spectators only two values were checked, water's binding among O on Ru and CO's barrier to burning among O on Rh (with 0.44 of a layer, against the measured 0.5), and the mean absolute error was 0.18 eV (20% of the mean size) in rev-vdW-DF2, 0.33 (37%) in r²SCAN+rVV10, 0.18 (21%) in optB88-vdW and 0.27 (30%) in RPBE. These are too few for a pass.", "A lower arrangement may exist. A fragment that is no step's reactant has seldom had such a start.", "Of 161 random states and tops on covered faces, a search twice as long from another seed found one lower by over 0.1 eV for 29 (18%), by 1.12 eV at most, and only a higher one for 25. It found one for 1 of the 2 that had none.", "In 14 random cases with no spin in the narrower cells, VASP's r²SCAN+rVV10 gave the saddles' heights over their two ends within 0.008 eV of this program's on average (1.0% of their mean size), and 0.04 eV at worst."], "outcome": "The top is a saddle that was converged on DFT's forces, with a negative curvature along its mode. DFT relaxations from its two sides gave the structures before and after it. Those could stop at 0.05 eV/Å, so either may be a shelf and no true minimum.", "top_above_the_reactants_eV": {"covered": {"rev-vdW-DF2": 1.02, "r²SCAN+rVV10": 1.02, "optB88-vdW": 1.11, "RPBE": 1.02, "range": "0.09 eV, 9% of their mean size (0.09 eV without RPBE)"}, "clean": {"rev-vdW-DF2": 0.42, "r²SCAN+rVV10": 0.39, "optB88-vdW": 0.47, "RPBE": 0.44}}, "top_above_the_products_eV": {"covered": {"rev-vdW-DF2": 0.63, "r²SCAN+rVV10": 0.48, "optB88-vdW": 0.83, "RPBE": 1.02, "range": "0.54 eV, 73% of their mean size (0.35 eV without RPBE)"}, "clean": {"rev-vdW-DF2": 0.43, "r²SCAN+rVV10": 0.47, "optB88-vdW": 0.46, "RPBE": 0.43}}, "reaction_energy_eV": {"covered": {"rev-vdW-DF2": 0.39, "r²SCAN+rVV10": 0.54, "optB88-vdW": 0.28, "RPBE": 0.0, "range": "0.54 eV, 179% of their mean size (0.26 eV without RPBE)", "signs": "too near zero to tell"}, "clean": {"rev-vdW-DF2": -0.02, "r²SCAN+rVV10": -0.08, "optB88-vdW": 0.0, "RPBE": 0.01}}, "rise_of_the_top_from_the_clean_face_eV": {"rev-vdW-DF2": 1.23, "r²SCAN+rVV10": 1.31, "optB88-vdW": 1.33, "RPBE": 1.52, "range": "0.29 eV, 22% of their mean size (0.10 eV without RPBE)", "signs": "agree"}, "rates": {"about": "By transition-state theory, at kT/h over the highest in free energy of the top and the two sides, with no tunnelling, diffusion or count of equivalent paths. Where two fragments meet, a constant is per site, and is to be multiplied by both coverages. The adsorbate's atoms vibrate harmonically on a rigid slab, with imaginary modes and those under 50 cm⁻¹ raised to that, which understates the entropy of what is loosely bound. They leave out the layer's own vibrations and the entropy of its arrangements.", "°C": [200, 300, 400], "forward": {"rev-vdW-DF2_zero_point_change_to_the_top_eV": -0.05, "rev-vdW-DF2_prefactor_over_the_top_at_300_°C_per_s": "6.3e+12", "log10_rate_constant_per_s": {"rev-vdW-DF2": [2.4, 4.2, 5.5], "r²SCAN+rVV10": [2.4, 4.3, 5.5], "optB88-vdW": [1.4, 3.4, 4.8], "RPBE": [2.5, 4.3, 5.6], "range": [1.1, 0.9, 0.8], "range_without_RPBE": [1.0, 0.9, 0.7]}}, "backward": {"rev-vdW-DF2_zero_point_change_to_the_top_eV": -0.02, "rev-vdW-DF2_prefactor_over_the_top_at_300_°C_per_s": "1.1e+13", "log10_rate_constant_per_s": {"rev-vdW-DF2": [6.5, 7.7, 8.5], "r²SCAN+rVV10": [8.1, 9.0, 9.6], "optB88-vdW": [4.3, 5.9, 7.0], "RPBE": [2.4, 4.3, 5.6], "range": [5.7, 4.7, 4.0], "range_without_RPBE": [3.8, 3.1, 2.6]}}}, "in_rev-vdW-DF2": {"apart": {"BH*": "B to 4 Mo", "B*": "B to 6 Mo", "H*": "H to 3 Mo"}, "along_the_path": {"before": {"eV_against_the_top_on_the_structures_mesh": -0.22, "parting_B1–H2_Å": 1.31, "bonded": "B to 5 Mo; H to 2 Mo"}, "top": {"eV_against_the_top_on_the_structures_mesh": 0.0, "parting_B1–H2_Å": 1.75, "bonded": "B to 5 Mo; H to 2 Mo"}, "after": {"eV_against_the_top_on_the_structures_mesh": -0.24, "parting_B1–H2_Å": 2.38, "bonded": "B to 5 Mo; H to 3 Mo"}}, "at_the_top": {"bonds_to_the_slab_Å": {"B1–Mo(s)": [2.04, 2.07, 2.15, 2.19, 2.43], "H2–Mo(s)": [1.83, 1.89]}, "bader_charge_e": -0.94, "bader_charges_e": {"B1": -0.66, "H2": -0.27}, "work_function_eV": {"the_layer_alone": 4.63, "with_it": 4.7}, "wavenumbers_cm-1": "755i 299 617 781 1127 1516", "to_the_nearest_spectators_Å": ["H2–Cl(l) 2.50", "H2–Cl(l) 2.80", "B1–Cl(l) 3.24"], "structure_Å": "B1 0.00 0.00 0.07; H2 -0.28 1.60 0.73; Mo(s) 0.05 0.02 -2.35; Mo(s) -1.21 -1.60 -0.26; Mo(s) -1.76 1.25 -0.29; Mo(s) 1.59 -1.41 -0.28; Mo(s) 1.36 1.53 -0.20; Cl(l) 1.51 2.93 1.85; Cl(l) -2.78 1.29 1.97; Cl(l) 2.94 -0.04 1.42"}}, "doubts": ["Some of these results are doubtful; see the notes after them."], "notes_on_the_results": {"doubts": ["B*, with the layer, moves an atom of the slab by about 1.4 Å, so it doesn't simply lie on the face as that was cut.", "B* has an atom of B sunk below the slab's outer ones, and lies 0.21 eV in rev-vdW-DF2 under its lowest pose without that. Sites under a face weren't sought, so another face's or fragment's may have been missed."]}, "run_times": ["a search for a fragment's layers with the learned potential PET-MAD (80 atoms): 1,005 s on 16 vCPUs (AMD EPYC).", "anneals by molecular dynamics, and relaxations with a learned potential, and not DFT (74 atoms): 76 s on one shared H100.", "relaxations with a learned potential, and not DFT (74 atoms): 2 s on one shared H100.", "rev-vdW-DF2 relaxation of a slab in our DFT code, 5 runs (74 atoms): 46 to 88 s each on 16 vCPUs (AMD EPYC).", "rev-vdW-DF2 single point on a slab in our DFT code, with a search for lower electronic states, 3 runs (74 to 76 atoms): 24 to 689 s each on 16 vCPUs (AMD EPYC, Intel Xeon).", "a search for a fragment's poses with the learned potential PET-MAD (66 atoms): 68 s on 16 vCPUs (AMD EPYC).", "a search for a step's saddles with the learned potential PET-MAD, 2 runs (66 to 76 atoms): 159 to 633 s each on 16 vCPUs (AMD EPYC).", "a search for a fragment's poses among spectators with the learned potential PET-MAD (76 atoms): 318 s on 16 vCPUs (AMD EPYC).", "rev-vdW-DF2 search for a saddle and its ends in our DFT code, with the learned potential PET-MAD choosing the steps (76 atoms): 1,001 s on 16 vCPUs (Intel Xeon).", "r²SCAN+rVV10 single point on a slab in our DFT code, with a search for lower electronic states, 2 runs (74 to 76 atoms): 142 to 227 s each on 16 vCPUs (AMD EPYC, Intel Xeon).", "optB88-vdW single point on a slab in our DFT code, with a search for lower electronic states, 2 runs (74 to 76 atoms): 40 to 63 s each on 16 vCPUs (AMD EPYC).", "RPBE single point on a slab in our DFT code, with a search for lower electronic states, 2 runs (74 to 76 atoms): 28 to 37 s each on 16 vCPUs (AMD EPYC).", "rev-vdW-DF2 force constants of an adsorbate by finite differences in our DFT code (76 atoms): 224 s on 16 vCPUs (AMD EPYC)."]}